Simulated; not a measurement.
{"formula": "Ba2GaNbO6", "space_group": "Fm-3m", "property": "point defect", "of": {"defect": "Si on Ga's site"}, "method": {"name": "HSE06 supercell at one k-point, with the atoms held where r²SCAN left them after a search in PBEsol, and corrected for its size", "program": "VASP 6.6.1, with our DFT code for the band gap and the permittivities, and pydefect 0.10.1 for the correction"}, "notes": ["Charges from +1 to −1 were calculated, in a supercell of 60 atoms whose images lie 9.9 Å apart. There, at one mean-value k-point, away from Γ, VASP relaxed nine defect structures with PBEsol, and then, with r²SCAN, the best at each charge that the defect held. A relaxation stops, often at its first step in the second functional, once it is predicted to gain under 4 meV more in the first or 8 meV in the second, and that gain is counted. One that runs out of steps may have up to 50 meV left. The size correction (after Kumagai and Oba) uses a static permittivity of 33.", "Only the nearest neighbours are listed, so longer bonds may be left out.", "In such a compound of Nb, HSE06's gap may be too wide as well as too narrow, and the levels' depths err with it.", "The remaining notes are on the crystal's structure and ground state.", "In a wide-gap oxide of Ti, V, Nb, Ta, Mo or W, the gap in r²SCAN is typically 0 to 15% below the measured edge of absorption, by our tests."], "caution": "Some of these results are doubtful; see the notes after them.", "structure": {"cell": {"a": 8.064}, "sites": [["Ba", "8c", 0.25, 0.25, 0.25], ["Ga", "4a", 0, 0, 0], ["Nb", "4b", 0.5, 0.5, 0.5], ["O", "24e", 0.2516, 0, 0]], "relaxed_in": "r²SCAN", "starting_structure": "a calculated one from the Alexandria database"}, "values": {"host_band_gap_eV": 4.81, "stable_charges": [1, 0], "further_charges_may_be_stable": true, "transition_levels": [{"charges": "+1/0", "above_valence_band_eV": 4.05, "below_conduction_band_eV": 0.76}]}, "ground_state": {"method": "r²SCAN", "program": "our DFT code", "energy_above_hull_meV_per_atom": 0, "magnetic_order": "none"}, "notes_on_the_results": {"notes": ["VASP then ran HSE06 on two of the defect's structures and on the perfect cell, with the atoms held. Those are the states that were stable in r²SCAN or might become so, and the hybrid hasn't tested any other charge. The valence-band top is the perfect cell's highest level, moved by r²SCAN's step from its k-point to the true top, and the gap of 4.8 eV is HSE06's by our DFT code.", "As the Fermi level rises through the gap, the defect's charge goes from +1 to 0. (+1/0) lies 4.05 eV above the valence-band top and 0.76 eV below the conduction-band bottom. No negative state was found to be stable in the gap (but no starting structure put a second electron into the first one's distortion).", "Counting from the valence-band top, the study from r²SCAN's energies, in the same gap, has (+1/0) at 4.06 eV. That study's energy at a charge of 0 isn't plain r²SCAN's, whose self-interaction tends to spread a carrier. The trapped electron's energy is taken from its orbital, as calculated in the same structure without that carrier.", "At a charge of +1, it has 6 O at 1.87 Å, where Ga had 6 O at 2.03 Å. At a charge of 0, with one unpaired electron and 84% of the atoms' spin on one Nb, it has 6 O at 1.78 to 1.89 Å, where Ga had 6 O at 2.03 Å.", "With self-interaction taken out, the study in r²SCAN traps an electron 0.75 eV from the conduction-band bottom, at a charge of 0. Methods can differ by half an eV or more on such a carrier, even on one structure.", "At a charge of −1 the extra electrons spread widely from each of the search's usual starting structures that settled in PBEsol, whose conduction band lies too low. A DX centre isn't ruled out."], "on_the_method": {"known_error": "Twenty donors' levels were 0.13 eV from measured ones on average, but the eight deeper than 0.1 eV were 0.3 off and the worst 1.2."}}, "run_times": {"this_property": ["Our DFT code, r²SCAN single point (10 atoms, 4×4×4 k-mesh): 5 s on 4 vCPUs (Intel Xeon).", "Our DFT code, HSE06 single point with band energies (10 atoms, 4×4×4 k-mesh, bands at 1 k-point): 11 s on 16 vCPUs (AMD EPYC).", "Our DFT code, r²SCAN single point with band energies (10 atoms, 5×5×5 k-mesh, bands at 4 k-points): 5 s on 4 vCPUs (Intel Xeon).", "Our DFT code, r²SCAN DFPT Γ-point phonons, permittivity and Born charges with their ground state (10 atoms, 4×4×4 k-mesh, further k-points of its own for the field's response): 54 s on 4 vCPUs (Intel Xeon).", "pydefect, finite-size charge corrections, 13 runs: 2 to 3 s each on 4 vCPUs (AMD EPYC), summing to 35 s.", "Its runs, timed or not, include those on the perfect crystal, and the semilocal search for the defect's structures."]}}